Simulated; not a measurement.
{"formula": "La4CoAu3", "space_group": "P4/mmm", "property": "relaxed structure and formation energy", "method": {"name": "r²SCAN", "program": "our DFT code", "known_error": "On magnetic metals in our tests, it missed measured formation enthalpies by 0.08 eV per atom and volumes by 2% on average. Its competing phases and elements may have used any of our builds. Put on one zero, their energies agreed within 0.13 meV per atom in nine of ten, but about one magnetic run in fifty ended in another state."}, "notes": ["A learned potential took the relaxation's first steps, and DFT finished it. No distortion of lower symmetry was looked for, except any that an order of spins or orbitals brings, so the crystal may be unstable against one.", "The values with spin–orbit coupling rest on a further run, with no atom moved and the spins started along c. All the others leave it out. In our tests on six compounds, our DFT code and VASP differed by 0.01 eV per atom on average in the coupling's effect on the formation energy.", "The hull is built from a list of measured and predicted phases of these elements, in the same method. Most of those were relaxed by a learned potential and then loosely by DFT, which in a few left the potential's cell as it was.", "In our tests the cohesive energies of 22 transition metals missed by 0.4 eV per atom on average, and a compound carries its elements' errors in proportion.", "The states at the Fermi level are averaged over about 0.1 eV.", "A label such as La1 counts that element's sites, in the structure's order.", "The formation energy is relative to double hcp La, ferromagnetic fcc Co (lower in r²SCAN than its usual form) and fcc Au.", "Our list of phases has no other structure of this formula, so none was compared.", "r²SCAN puts the magnetic metals Cr, Fe and Co too low in energy beside many of their compounds, so one that has been made can seem unstable, most of all where that element is among its competing phases. In our tests, the formation energies of CoSb, Co₂P, Zr₂Co, HfCo₂, FeGe, FeSi and Cr₃Si lay about 0.1 to 0.2 eV per atom above measured ones, but those of Pt's alloys with Cr or Fe (CrPt₃, FePt, FePt₃ and Fe₃Pt) lay about as far below.", "r²SCAN can give a metal moments that are too large, or that the real one lacks, and can choose the wrong order."], "structure": {"cell": {"a": 3.712, "c": 15.046}, "sites": [["La", "2g", 0, 0, 0.1153], ["La", "2g", 0, 0, 0.3724], ["Co", "1c", 0.5, 0.5, 0], ["Au", "1d", 0.5, 0.5, 0.5], ["Au", "2h", 0.5, 0.5, 0.2443]], "relaxed_in": "r²SCAN", "before_relaxation": {"source": "a guess, made by putting other elements into a known structure and scaling its cell", "space_group": "P4/mmm", "cell": {"a": 3.696, "c": 15.012}, "sites": [["La", "2g", 0, 0, 0.1173], ["La", "2g", 0, 0, 0.372], ["Co", "1c", 0.5, 0.5, 0], ["Au", "1d", 0.5, 0.5, 0.5], ["Au", "2h", 0.5, 0.5, 0.246]]}}, "values": {"formation_energy_eV_per_atom": -0.608, "energy_above_hull_meV_per_atom": 85, "cohesive_energy_eV_per_atom": 4.45, "band_gap_eV": 0.0, "states_at_fermi_level_per_eV_per_atom": 0.83, "unenhanced_sommerfeld_coefficient_mJ_per_K2_per_mol_of_atoms": 1.96, "density_g_per_cm3": 9.66, "volume_Å3_per_atom": 25.91, "magnetic_order": "antiferromagnetic", "kind_of_order_is_decided_in_this_method": true, "net_moment_μB_per_formula_unit": 0.0, "formation_energy_with_spin_orbit_eV_per_atom": -0.621, "band_gap_with_spin_orbit_eV": 0.0, "states_at_fermi_level_with_spin_orbit_per_eV_per_atom": 0.79, "dimensions_of_bonding": 3, "is_polar": false, "nearest_neighbours_Å": {"La–Co": 3.15, "La–Au": 3.25}, "neighbours": {"La1": "4 Co at 3.15 Å, 4 Au at 3.26 Å and 6 La (1 at 3.47, 4 at 3.71 and 1 at 3.87 Å)", "La2": "8 Au (4 at 3.25 and 4 at 3.26 Å) and 6 La (4 at 3.71, 1 at 3.84 and 1 at 3.87 Å)", "Co": "8 La at 3.15 Å [cube]", "Au1": "8 La at 3.25 Å", "Au2": "8 La at 3.26 Å"}, "shortest_distances_of_other_pairs_Å": {"Co–Au": 3.68, "Co–Co": 3.71, "Au–Au": 3.71}, "lowest_mixture_of_other_formulas": [{"formula": "LaAu", "space_group": "Cmcm", "share_of_atoms": 0.75, "formation_energy_eV_per_atom": -0.9, "structure_is_from": "the Materials Project"}, {"formula": "LaCo", "space_group": "P6_3/mmc", "share_of_atoms": 0.25, "formation_energy_eV_per_atom": -0.07, "structure_is_from": "our own calculations"}], "energy_above_that_mixture_meV_per_atom": 85}, "run_times": {"relaxation_and_ground_state": ["The learned potential PET-OMat, first guess at the structure, which DFT may not use (8 atoms): 7 s on 4 vCPUs (AMD EPYC).", "Our DFT code, r²SCAN single point, 10 runs: from 11 s (8 atoms, 196 k-points, light settings) to 43 s (16 atoms, 98 k-points, spin-polarised, light settings) on 4 vCPUs (AMD EPYC), summing to 4.7 min.", "Our DFT code, r²SCAN single point, 5 runs (spin-polarised): from 17 s (16 atoms, 128 k-points, light settings) to 55 s (32 atoms, 64 k-points, light settings) on 16 vCPUs, summing to 3.1 min.", "Our DFT code, r²SCAN relaxation, 2 runs (8 atoms, spin-polarised): 13 s (196 k-points, 5 steps) and 23 s (484 k-points, 4 steps) on 16 vCPUs (AMD EPYC).", "Our DFT code, r²SCAN single point with band energies (16 atoms, 242 k-points, bands at 96 k-points, spin-polarised): 58 s on 16 vCPUs (AMD EPYC).", "Our DFT code, r²SCAN single point with density of states (16 atoms, 64 k-points, 512-point k-mesh for the density of states, spin-polarised): 27 s on 16 vCPUs (AMD EPYC).", "Our DFT code, r²SCAN+SOC single point with density of states (16 atoms, 64 k-points, 512-point k-mesh for the density of states): 3.2 min on 16 vCPUs (AMD EPYC).", "Together these used 2.6 vCPU-hours."]}}